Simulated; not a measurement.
{"formula": "RbCuO", "space_group": "I4/mmm", "property": "orbital make-up of the electronic states", "method": {"name": "r²SCAN, with Löwdin's projections of the states", "program": "our DFT code", "known_error": "In our tests on 61 crystals, our DFT code and VASP agreed within 0.05 eV on a centre and 1 point on a share nine times in ten, but another choice of orbitals often changes a share by 10 to 60% of itself, and typically moves a centre by 0.1 eV, or by 0.3 for an early metal's d and 0.7 for a metal's p."}, "notes": ["Our DFT code projects the states on free atoms' orbitals, made orthogonal by Löwdin's method, and our own script averages over energy, so counts and shares are approximate.", "A shell's centre is the mean energy of the middle 80% of its filled states, over all its element's atoms, and its marks are the means around their 10% and 90% points. Its count includes its share of the bonds, so a formally empty shell has one too.", "What a shell has below the lowest energy that is counted, as in the 2s bands of N, O and F, is left out, so its count can be short.", "Energies are from the valence-band top, and states are counted down to −12 eV, or −17 for Rb 4p. A shell may have gaps between its marks, so its centre is a mean and needn't be a level. Weight in a distant band can pull a mark far out, and the centre too.", "The shares of the highest filled and the lowest empty state are means over any states that are degenerate with them. Those within 0.3 eV can differ, since a flatter band nearby can outweigh that state.", "These states are calculated without spin–orbit coupling, which would split Rb 4p.", "The remaining notes are on the crystal's structure and ground state.", "r²SCAN puts Cu's and Ag's filled d levels too high, so such a compound's gap is typically 0.8 to 1.5 eV too narrow, and can close."], "caution": "Some of these results are doubtful; see the notes after them.", "values": {"filled_shells": {"Rb 4p": {"electrons_per_atom": 6.0, "centre_eV": -11.27, "lower_mark_eV": -11.6, "upper_mark_eV": -11.0}, "Cu 3d": {"electrons_per_atom": 9.6, "centre_eV": -1.81, "lower_mark_eV": -4.0, "upper_mark_eV": -0.6}, "O 2p": {"electrons_per_atom": 5.3, "centre_eV": -3.38, "lower_mark_eV": -5.1, "upper_mark_eV": -0.6}}, "shares_within_0.3_eV_of_the_valence_band_top_percent": {"Cu 3d": 49, "O 2p": 47, "the rest": 3}, "shares_within_0.3_eV_of_the_conduction_band_bottom_percent": {"Cu 3d": 12, "O 2p": 7, "the rest": 81}, "shares_of_the_highest_filled_state_percent": {"O 2p": 50, "Cu 3d": 48, "the rest": 2}, "shares_of_the_lowest_empty_state_percent": {"Cu 3d": 15, "O 2p": 1, "the rest": 84}}, "structure": {"cell": {"a": 9.477, "c": 5.822}, "sites": [["Rb", "8i", 0.3047, 0, 0], ["Cu", "8h", 0.3645, 0.3645, 0], ["O", "8j", 0.2286, 0.5, 0]], "relaxed_in": "r²SCAN", "starting_structure": "a measured one from the Crystallography Open Database"}, "ground_state": {"method": "r²SCAN", "program": "our DFT code", "energy_above_hull_meV_per_atom": 0, "magnetic_order": "none"}, "notes_on_the_results": {"notes": ["The highest energy at which Rb 4p holds most of the states is −10.98 eV, and the next band begins 5.70 eV above that.", "The rest of the states lies in shells that aren't named, such as most elements' outer s, or in no orbital, as between the atoms. At the conduction-band bottom it is so large that the named shells are a poor description. Most metals' empty p shells aren't projected on, so their neighbours' counts and shares take in part of that weight."]}, "run_times": {"this_property": ["Our DFT code, r²SCAN single point with density of states (12 atoms, 5×5×5 k-mesh, 11×11×11 k-mesh for the density of states): 15 s on 16 vCPUs (AMD EPYC)."]}}